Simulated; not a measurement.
{"formula": "Mg14ZrBi", "space_group": "Amm2", "property": "a calculation that gave no result", "of": {"calculation": "a calculation of field gradients", "settings": {"element": "Bi", "spin_orbit": false}}, "method": {"name": "a calculation of field gradients, for the crystal as relaxed in r²SCAN", "program": "dft"}, "caution": "The crystal's structure or ground state is in some doubt; see the notes after the results.", "structure": {"cell": {"a": 10.421, "b": 6.285, "c": 11.135}, "sites": [["Mg", "2a", 0, 0, 0.0003], ["Mg", "2a", 0, 0, 0.5], ["Mg", "4c", 0.2466, 0, 0.1669], ["Mg", "4c", 0.2491, 0, 0.6615], ["Mg", "4d", 0, 0.2496, 0.7496], ["Mg", "4e", 0.5, 0.2467, 0.7479], ["Mg", "8f", 0.2454, 0.2448, 0.4134], ["Zr", "2b", 0.5, 0, 0.4972], ["Bi", "2b", 0.5, 0, -0.001]], "relaxed_in": "r²SCAN", "starting_structure": "a calculated one from the Materials Project"}, "ground_state": {"method": "r²SCAN", "program": "dft", "energy_above_hull_meV_per_atom": 73, "magnetic_order": "antiferromagnetic"}, "notes_on_the_results": {"notes": ["The electrons settled in another state when they were calculated again.", "The remaining notes are on the crystal's structure and ground state.", "Learned potentials relaxed some other structures of this formula and put them higher, and DFT didn't calculate them, so one may still be lower.", "Only some starts reach its moments, and DFT often gives such a metal moments that the real one lacks, so this one's may not be real."]}, "run_times": {"this_calculation": ["r²SCAN single point with electric field gradients, 2 runs (32 atoms, 135 k-points, spin-polarised, 800 eV cutoff): 24 min each on 16 vCPUs (Intel Xeon)."]}}